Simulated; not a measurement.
{"material": "amorphous Si₉₃Al₇ oxynitride with 62% N", "family": "silicate glasses and oxynitrides", "design": {"base": "Si", "second": "Al", "second_percent": 7, "third": null, "third_percent": 0, "fourth": null, "fourth_percent": 0, "nitrogen": 62}, "nominal_atomic_percent": {"Al": 2.8, "N": 37.2, "O": 22.8, "Si": 37.2}, "method": "The learned potential PET-MAD-S 1.6 cooled 6 melts of about 100 atoms (starting temperature 3400 to 4200 K) at 75 to 93 K/ps, with its pressure corrected to DFT's, to 45% of their starting temperature, and then to 300 K in a few ps. r²SCAN+rVV10 then relaxed each glass's atoms and volume at 0 K. Springs kept the hot anions from pairing. So fast a quench leaves more disorder than a real glass has, and the composition may really crystallise or unmix. VASP then calculated the cells in r²SCAN+rVV10 at one k-point, without spin. A cell counts as relaxed if no force is over 0.15 eV/Å. A learned potential proposes how the ions follow a strain or a field, and directions in which it slides are pinned. That can leave one cell's modulus a fifth too high. The moduli are Voigt's averages, an upper bound. Neighbours are counted within 1.32 times the cation's usual distance to its three nearest anions, and their means are over the cations. The mean bond length averages each kind of bond's median. The formation energy is from the elements' crystals and molecules, whose runs had their own cutoff and k-meshes, with no correction. The electrons' responses are plain r²SCAN's. The spectrum is of independent electrons on a finer mesh, with the empty bands raised by HSE06's shift. Tauc's line is fitted where α is 30,000 to 200,000 per cm, and no gap is given where it ends well below the cells' lowest transitions. The index is at 633 nm, from ε∞ in a finite field, with that spectrum's dispersion.", "check_against_measurements": {"summary": "Against measurements on dense films and bulk glasses of oxides and oxynitrides, this method's mean error, and its root-mean-square error in a change, were: density 1% low and 5% (45 cases); Young's modulus 18% low and 21% (29 cases); index 1% high and 3% (34 cases); dielectric constant κ 3% low and 37% (76 cases); Tauc gap 13% low and 23% (31 cases, and 1 with no value). Over amorphous materials of all sorts, they were 1% high and 2% for 50 bond lengths, and 1% high and 13% for 53 coordination numbers. No formation energy or thermal conductivity was compared.", "properties": {"density": {"bar": "met", "least_change_taken_as_resolved": "12%"}, "Young's modulus": {"bar": "missed, with an error in a change of 21% (23% among films), against a bar of 11% and 64% for predicting no change", "least_change_taken_as_resolved": "26%"}, "refractive index": {"bar": "missed, with an error in a change of 4.1% among films, against a bar of 3.5% and 19% for predicting no change", "least_change_taken_as_resolved": "7%"}, "dielectric constant κ": {"bar": "missed, with an error in a change of 37% (45% among films), against a bar of 15% and 90% for predicting no change", "least_change_taken_as_resolved": "45%"}, "Tauc gap": {"bar": "missed, with an error in a change of 23%, against a bar of 9% and 39% for predicting no change", "least_change_taken_as_resolved": "26%"}, "mean bond length": {"bar": "missed, with an error in a change of 2.7% among films, against a bar of 2% and 22% for predicting no change", "least_change_taken_as_resolved": "4%"}, "mean coordination number": {"bar": "missed, with an error in a change of 13% (15% among films), against a bar of 10% and 69% for predicting no change", "least_change_taken_as_resolved": "17%"}}}, "density_g_per_cm3": {"mean": 2.904, "standard_error": 0.023, "cells": 6}, "youngs_modulus_gpa": {"mean": 193.912, "standard_error": 4.802, "cells": 6}, "refractive_index": {"mean": 1.862, "standard_error": 0.009, "cells": 4}, "static_dielectric_constant": {"mean": 7.448, "standard_error": 0.324, "cells": 4}, "tauc_gap_ev": {"mean": 5.136, "standard_error": 0.155, "cells": 4}, "mean_coordination": {"mean": 4.033, "standard_error": 0.012, "cells": 6}, "mean_bond_length_angstrom": {"mean": 1.719, "standard_error": 0.002, "cells": 6}, "formation_energy_ev_per_atom": {"mean": -1.704, "standard_error": 0.013, "cells": 6}, "reuss_lower_bound_on_youngs_modulus_gpa": 185.974, "neighbours": {"Al": {"N": {"number": 2.588, "median_distance_angstrom": 1.883}, "O": {"number": 1.588, "median_distance_angstrom": 1.814}}, "N": {"Al": {"number": 0.197, "median_distance_angstrom": 1.883}, "Si": {"number": 2.834, "median_distance_angstrom": 1.736}}, "O": {"Al": {"number": 0.197, "median_distance_angstrom": 1.814}, "Si": {"number": 1.934, "median_distance_angstrom": 1.639}}, "Si": {"N": {"number": 2.834, "median_distance_angstrom": 1.736}, "O": {"number": 1.188, "median_distance_angstrom": 1.639}}}, "spectrum": {"note": "Near and below the gap it includes the defect states that so fast a quench leaves.", "photon_energy_ev": [4.1, 4.6, 5.1, 5.6, 6.1, 6.6, 7.1, 7.6, 8.1], "epsilon_2": [0.0, 0.002, 0.026, 0.108, 0.314, 0.604, 1.0, 1.588, 2.112]}, "notes_on_the_results": {"remarks": ["HSE06's highest filled and lowest empty levels at Γ, which may be a defect's, lie 4.44, 4.68, 5.12, 4.77 eV apart in the cells. It puts the six levels on each side of the gap 0.94 eV further apart, on average, than r²SCAN does.", "Tauc's line is fitted to the cells' mean r²SCAN spectrum of independent electrons, raised by that much, where α is 30,000 to 200,000 cm⁻¹. α first reaches 10,000 cm⁻¹ at 5.40 eV and 100,000 cm⁻¹ at 6.70 eV.", "The cells' own indices are 1.881, 1.845, 1.848, 1.872, and those cells' mean density is 2.932 g/cm³."]}, "run_times": ["melt and quench on the learned potential PET-MAD-S 1.6, 2 runs (100 atoms): 2,916 to 2,940 s each on 4 vCPUs (Intel Xeon).", "r²SCAN+rVV10 relaxation in VASP, 6 runs (100 atoms): 164 to 384 s each on 16 vCPUs (AMD EPYC, Intel Xeon).", "r²SCAN response to a field in VASP, 4 runs (100 atoms): 419 to 897 s each on 16 vCPUs (AMD EPYC, Intel Xeon).", "r²SCAN+rVV10 force constants in VASP, 4 runs (100 atoms): 369 to 629 s each on 16 vCPUs (AMD EPYC, Intel Xeon).", "r²SCAN+rVV10 elastic constants in VASP, 6 runs (100 atoms): 476 to 677 s each on 16 vCPUs (AMD EPYC, Intel Xeon).", "HSE06 levels in VASP, 4 runs (100 atoms): 83 to 130 s each on 16 vCPUs (AMD EPYC, Intel Xeon).", "r²SCAN optical spectrum in VASP, 4 runs (100 atoms): 306 to 553 s each on 16 vCPUs (AMD EPYC, Intel Xeon).", "melt and quench on the learned potential PET-MAD-S 1.6 (with VASP's single points, to correct its pressure), 4 runs (100 atoms): 5,950 to 6,187 s each on 4 vCPUs (AMD EPYC)."]}